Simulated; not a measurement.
{"formula": "Cu8Zn2Al", "space_group": "Immm", "property": "electric field gradients and quadrupole couplings", "method": {"name": "r²SCAN", "program": "dft", "known_error": "In our tests on 74 crystals, 83 quadrupole couplings of various elements lay typically 10% from the measured ones, and within 25% four times in five, though small ones can be far off."}, "notes": ["The gradients are for atoms at rest. Vzz is the tensor's principal value of largest size. A coupling is the size of eQVzz/h, for the isotope's tabulated quadrupole moment Q (Stone, IAEA, INDC(NDS)-0833, 2021). A site's number counts its element's sites in the structure's order."], "caution": "Some of these results are doubtful; see the notes after them.", "structure": {"cell": {"a": 3.509, "b": 7.507, "c": 10.591}, "sites": [["Cu", "4g", 0, 0.2403, 0], ["Cu", "4i", 0, 0, 0.1739], ["Cu", "8l", 0, 0.2528, 0.3325], ["Zn", "4j", 0.5, 0, 0.3537], ["Al", "2b", 0, 0.5, 0.5]], "relaxed_in": "r²SCAN", "starting_structure": "a calculated one from the Alexandria database"}, "values": {"sites": {"Cu1": {"Vzz_1e21_V_per_m2": -2.29, "asymmetry": 0.52, "Vzz_axis": "along c", "isotope": "63Cu", "quadrupole_coupling_size_MHz": 12.2, "highest_NQR_line_MHz": 6.37}, "Cu2": {"Vzz_1e21_V_per_m2": -2.72, "asymmetry": 0.41, "Vzz_axis": "along b", "isotope": "63Cu", "quadrupole_coupling_size_MHz": 14.5, "highest_NQR_line_MHz": 7.44}, "Cu3": {"Vzz_1e21_V_per_m2": 2.01, "asymmetry": 0.07, "Vzz_axis": "at 70° to its shortest bond (to Cu)", "isotope": "63Cu", "quadrupole_coupling_size_MHz": 10.7, "highest_NQR_line_MHz": 5.35}, "Zn": {"Vzz_1e21_V_per_m2": -2.71, "asymmetry": 0.29, "isotope": "67Zn", "quadrupole_coupling_size_MHz": 8.01, "highest_NQR_line_MHz": 2.36}, "Al": {"Vzz_1e21_V_per_m2": -0.69, "asymmetry": 0.46, "isotope": "27Al", "quadrupole_coupling_size_MHz": 2.45, "highest_NQR_line_MHz": 0.709}}}, "ground_state": {"method": "r²SCAN", "program": "dft", "energy_above_hull_meV_per_atom": 82, "magnetic_order": "none"}, "notes_on_the_results": {"notes": ["By Löwdin's projections, Cu1's d orbitals hold 9.78 electrons, and dxy + dx²−y² − (dxz + dyz)/2 − dz² is −0.01, with z along the axis of Vzz; Cu2's d orbitals hold 9.79 electrons, and dxy + dx²−y² − (dxz + dyz)/2 − dz² is −0.02, with z along the axis of Vzz; Cu3's d orbitals hold 9.79 electrons, and dxy + dx²−y² − (dxz + dyz)/2 − dz² is −0.02, with z along the axis of Vzz. These counts move charge from anions to cations, so they compare only between sites with like neighbours, and to about 0.03 electron. A positive imbalance makes Vzz more positive, but uneven p orbitals, which aren't counted, often outweigh it.", "At Zn and Al, a coarser mesh of k-points may change the gradient by up to a quarter, or by 0.04 × 10²¹ V/m² where it is small."]}, "run_times": {"this_property": ["r²SCAN single point with electric field gradients (11 atoms, 1,296 k-points): 35 s on 16 vCPUs (Intel Xeon).", "r²SCAN single point with electric field gradients (11 atoms, 675 k-points): 60 s on 4 vCPUs (Intel Xeon).", "r²SCAN single point (11 atoms, 675 k-points): 81 s on 4 vCPUs (Intel Xeon).", "Together these used 19 vCPU-minutes."]}}